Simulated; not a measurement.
{"formula": "NbO(AsO4)", "space_group": "P4/n", "property": "point defect", "of": {"defect": "O vacancy", "site": ["O", "2c", 0.25, 0.25, 0.7257]}, "method": {"name": "DD-RSH-CAM supercell at one k-point, with the atoms held where r²SCAN left them after a search in PBEsol, and corrected for its size", "program": "VASP 6.6.1, with our DFT code for the band gap and the permittivities, and pydefect 0.10.1 for the correction", "known_error": "Seven anion vacancies' levels were 0.2 eV from measured ones on average."}, "notes": ["Charges from +2 to 0 were calculated, in a supercell of 84 atoms whose images lie 10.1 Å apart. There, at one mean-value k-point, away from Γ, VASP relaxed five defect structures with PBEsol, and then, with r²SCAN, the best at each charge that the defect held. A relaxation stops, often at its first step in the second functional, once it is predicted to gain under 4 meV more in the first or 8 meV in the second, and that gain is counted. One that runs out of steps may have up to 50 meV left. The size correction (after Kumagai and Oba) uses a static permittivity of 7.8 to 16.2 by axis. Of two sites it is on the one that is lowest at a charge of +2, by 0.23 eV in PBEsol. Its other charges were started only there, and on another site its levels may differ.", "The remaining notes are on the crystal's structure and ground state.", "In a wide-gap oxide of Ti, V, Nb, Ta, Mo or W, the gap in r²SCAN is typically 0 to 15% below the measured edge of absorption, by our tests."], "caution": "Some of these results are doubtful; see the notes after them.", "values": {"host_band_gap_eV": 6.33, "stable_charges": [2, 1, 0], "further_charges_may_be_stable": true, "transition_levels": [{"charges": "+2/+1", "above_valence_band_eV": 4.52, "below_conduction_band_eV": 1.81}, {"charges": "+1/0", "above_valence_band_eV": null, "below_conduction_band_eV": null}]}, "structure": {"origin_choice": 2, "cell": {"a": 6.569, "c": 4.083}, "sites": [["Nb", "2c", 0.25, 0.25, 0.2932], ["As", "2a", 0.25, 0.75, 0], ["O", "2c", 0.25, 0.25, 0.7257], ["O", "8g", 0.0464, 0.6974, 0.7675]], "relaxed_in": "r²SCAN", "starting_structure": "a calculated one, made by putting other elements into a structure from the Materials Project or the Crystallography Open Database and relaxing it with the learned potential PET-OMat"}, "ground_state": {"method": "r²SCAN", "program": "our DFT code", "energy_above_hull_meV_per_atom": 0, "magnetic_order": "none"}, "notes_on_the_results": {"notes": ["VASP then ran DD-RSH-CAM on two of the defect's structures and on the perfect cell, with the atoms held. Those are the states that were stable in r²SCAN or might become so, and the hybrid hasn't tested any other charge. The valence-band top is the perfect cell's highest level, moved by r²SCAN's step from its k-point to the true top, and the gap of 6.3 eV is DD-RSH-CAM's by our DFT code. DD-RSH-CAM's share of exact exchange falls from 100% at short range to 25% at long range, which is the inverse of the crystal's electronic permittivity, and is half way between at 0.3 Å. Where a band edge is made of d levels whose shell isn't full, DD-RSH-CAM's gap can be far too wide: by 1 to 3 eV in the monoxides from MnO to NiO (Liu et al., 2020, J. Phys.: Condens. Matter 32, 015502). In our tests it is 0.7 eV too wide in TiO₂, whose shell is empty, and in LiCoO₂, whose cobalt has no moment, it is 6.5 eV where HSE06 gives 4.2.", "As the Fermi level rises through the gap, the defect's charge goes from +2 to +1, then 0. (+2/+1) lies 4.52 eV above the valence-band top and 1.81 eV below the conduction-band bottom. (+1/0) isn't settled: at a charge of 0, a further electron may well be held like the one before it, but this method can't show by how much. It isn't known whether the defect can turn negative.", "Counting from the valence-band top, the study from r²SCAN's energies, in HSE06's gap of 4.8 eV, has (+2/+1) at 3.90 eV; (+1/0) not settled. That puts (+2/+1) 0.94 eV below HSE06's conduction-band bottom. That study's energy at a charge of +1 isn't plain r²SCAN's, whose self-interaction tends to spread a carrier. The trapped electron's energy is taken from its orbital, as calculated in the same structure without that carrier.", "At a charge of +2, its nearest Nb (at first 1.77 Å away) moves about 0.7 Å outwards. At a charge of +1, with one unpaired electron and 58% of the atoms' spin on one Nb, its nearest Nb (at first 1.77 Å away) moves about 0.65 Å outwards.", "At a charge of +1, DD-RSH-CAM leaves a force of 2.6 eV/Å, net of any in the perfect cell, on an atom, so that state might gain up to some tenths of an eV by relaxing. With self-interaction taken out, the study in r²SCAN traps an electron 0.94 eV from the conduction-band bottom, at a charge of +1. Methods can differ by half an eV or more on such a carrier, even on one structure."]}, "run_times": {"this_property": ["Our DFT code, r²SCAN DFPT permittivity and Born charges with their ground state (14 atoms, 48 k-points, further k-points of its own for the field's response): 22 s on 4 vCPUs (AMD EPYC 9R45).", "Our DFT code, RPA@r²SCAN dielectric matrix at one q-point with its ground state (14 atoms, 2 k-points, 735 empty bands, 150 eV screening cutoff): 11 s on 16 vCPUs (AMD EPYC).", "Our DFT code, DD-RSH-CAM single point (14 atoms, 45 k-points): 21 s on 16 vCPUs (AMD EPYC).", "Our DFT code, DD-RSH-CAM's screened stand-in single point with band energies (14 atoms, 45 k-points, bands at 2 k-points): 46 s on 16 vCPUs (Intel Xeon).", "Our DFT code, r²SCAN single point (14 atoms, 48 k-points): 6 s on 4 vCPUs (AMD EPYC).", "Our DFT code, HSE06 single point with band energies (14 atoms, 45 k-points, bands at 2 k-points): 24 s on 16 vCPUs (Intel Xeon).", "Our DFT code, r²SCAN single point with band energies (14 atoms, 128 k-points, bands at 4 k-points): 11 s on 4 vCPUs (Intel Xeon).", "Our DFT code, r²SCAN DFPT Γ-point phonons, permittivity and Born charges with their ground state (14 atoms, 48 k-points, further k-points of its own for the field's response): 87 s on 4 vCPUs (AMD EPYC).", "pydefect, finite-size charge corrections, 13 runs: 2 to 6 s each on 4 vCPUs, summing to 43 s.", "Its runs, timed or not, include those on the perfect crystal, and the semilocal search for the defect's structures."]}}